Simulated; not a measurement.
{"title": "Selective deposition: binding and first reactions of CoCp(CO)₂ [dicarbonyl(cyclopentadienyl)cobalt] on Cu₂O(100) with 5.6 bridging OH per nm² (a model of copper's native oxide)", "notation": "A star marks what is bound to the surface. Cp is cyclopentadienyl and CO is carbonyl.", "series": [{"series": "Selective deposition: CoCp(CO)₂ [dicarbonyl(cyclopentadienyl)cobalt] on each surface", "what_changes": "the surface"}, {"series": "Selective deposition: each precursor on Cu₂O(100) with 5.6 bridging OH per nm² (a model of copper's native oxide)", "what_changes": "the precursor"}], "method": {"slab": "The slab was cut from the bulk crystal, with 4 planes of Cu, and an H on each outer O of both sides, so that every Cu is Cu(I) with two bonds. The whole slab was relaxed, and its lower half then held. Three anneals of 1.5 ps from 550 K in r²SCAN+rVV10 found no lower form. For this record DFT relaxed all but the 56 held atoms of the slab's 120 (Cu₆₄H₁₆O₄₀), in a periodic cell of 11.96 by 11.96 Å at 90° (1.43 nm²) that is 30 Å high.", "dft": "Plane-wave PAW DFT in our DFT code, with a cutoff of 540 eV (around which the plane waves fade out), the Γ point alone, Gaussian smearing of 0.01 eV and a dipole correction. Each gas is one molecule in a box, at the same cutoff. Structures were converged on r²SCAN+rVV10's own forces, to 0.03 eV/Å unless a doubt says otherwise, by our optimiser, in which a learned potential only chooses the next point. Each energy is then a single point with a search for lower electronic states, magnetic ones included. The values in HSE06-D3(BJ), optB88-vdW and rev-vdW-DF2 are such single points on r²SCAN+rVV10's structures, and not those methods' own minima or saddles. ωB97M-V was run only where r²SCAN+rVV10 gives the slab a gap of over 1.2 eV in all the states concerned.", "search_for_poses": "Poses of the whole molecule were proposed by the learned potential PET-MAD-S 1.6.0 and another learned potential, from 240 starts and by brief heating. DFT relaxed 6 of the lowest. The bound state is the lowest that stayed whole, of those and of the reactions' own starts, and a lower one may exist.", "search_for_reactions": "The sorts of reaction were chosen by rule, from the molecule's groups and the face's sites. Each was searched with the potential PET-MAD (PET-MAD-S 1.6, learned from r²SCAN without spin), with D3(BJ) added, from many docked starts at a few sites of each kind and from the lowest poses, by climbing from half-made bonds and by driving them. A second search with a learned potential proposed further paths. DFT followed the likeliest paths of the likeliest sorts, going by their tops and by how firmly their products are held. A product is its own path's, and a lower one may lie at another site. A saddle has a negative curvature in DFT, and was followed down on both sides. No barrier was searched for between the gas, the bound state and a path's own start. A lower path, or another reaction altogether, may exist.", "warnings": "The optimiser's points go through the program's interface for dynamics, which can warn of a trajectory's energy whenever the search jumps to an unrelated structure. A real change of electronic state at a given structure shows against its single point, and is then listed as a doubt.", "states": "All of these are r²SCAN+rVV10's, unless a key names another method. An atom's number is its place in the cell, and a bonded neighbour is any atom within about 1.3 times the sum of the covalent radii, which at a saddle can be a mere contact. Energies count from the surface before the step, with any arriving gas far away. An imaginary wavenumber is from DFT's curvature along a direction that the optimiser's model gave, so its size is a lower limit. Atoms' moments are Hirshfeld's. A slab's gap and edges are those of the whole thin slab at its k-points, surface states and underside included, so they aren't the material's own. Where a molecule has no bound empty level, its LUMO is a state of its box. The dipole is the whole cell's, and is positive where its positive end is on top. Lists of vibrations hold the other atoms still, and so can give a smaller imaginary one. Positions are those of the molecule and the atoms that hold it, with the vacuum along +z."}, "known_errors": ["This method's transition states missed our check against measurements: r²SCAN+rVV10 put 18 of 19, mostly of small molecules on silicon and metals, lower against the gas than experiments do, and was off by 0.38 eV on average (76% of their mean size, or 3.7 decades in a rate at 250 °C), and rev-vdW-DF2 by 0.30 eV (59%). A second check judged r²SCAN+rVV10's mean errors by pass marks that we fixed beforehand. Its measurements are mostly of small molecules, and its desorptions mostly of weakly bound ones, near 200 K. The 55 free-energy barriers to desorption from metals were 22% off, mostly too high, which passes, but is no better than guessing one value for all (rev-vdW-DF2 was 30% off, mostly too low, and misses). Without Au and Ag r²SCAN+rVV10's error is 32%, which would miss. The 31 on bare oxides and graphite were 18% off, which passes (rev-vdW-DF2 was 29% off, and misses). The 20 prefactors of desorption were 1.5 decades off, mostly too high, which only just passes, but is no better than guessing one value for all. The 16 free-energy barriers to a first reaction on metals were 26% off, mostly too low, which misses (rev-vdW-DF2 was 26% off, mostly too low, and misses). The 14 free-energy barriers to a layer's decomposition on metals were 51% off, mostly too high, which misses, and is no better than guessing one value for all (rev-vdW-DF2 was 50% off, and misses). The worst was four times too high, in a perfect layer that left its fragments no free site, and 3 more layers gave no value. The 10 chances that a precursor reacts at a collision were 4.2 decades off, too high in 8, which misses, and is no better than guessing one value for all (rev-vdW-DF2 was 4.0 decades off, too high in 8, and misses). About half of those references are our estimates from the dose that saturates a face, whereas the calculation is for its best site. The 12 chances that H₂ or CH₄ reacts at a collision with a metal were 1.6 decades off, too high in 12, which passes (rev-vdW-DF2 was 1.0 decades off, too high in 10, and passes). The 43 full layers' densities were 27% off, which misses. On metals the outcome was right for 42 of 43 molecules that react on heating, and 18 of 27 that leave whole, which misses. Another 5 of its slowest cases hadn't ended. No rate was checked for a precursor of Mo, Ru or Hf, on a native oxide, or for any precursor on a layer.", "In r²SCAN+rVV10, 39 bound states moved by 0.02 eV on average (1% of the binding), and by 0.2 eV at most. The tops of 34 fastest reactions moved by 0.11 eV (11% of the barrier): four were lower by 0.1 to 0.5 eV, and three were higher, the worst by 0.8 and 1.2 eV. Once a slower reaction's top fell by 0.5 eV, which made it the fastest. Both searches share their potentials and their rules for sites, so they can miss the same path.", "Four cases with cobalt's spin, three of them on its oxide, were repeated in VASP as r²SCAN+rVV10 single points. Of their 14 energies, 12 agree within 0.03 eV (by 1% of their mean size, on average). The other two are 0.4 and 1.1 eV higher in VASP (32% and 24%), which kept another spin in the first, and probably another electronic state in the second. Two repeats on the metal didn't finish.", "Outside the rates, energies are electronic ones, extrapolated to no smearing, with no zero-point, thermal or entropy terms and no spin–orbit coupling. They hold for this slab and coverage, and the slab's size wasn't varied for this case.", "The face is one ideal slab, without steps, defects or impurities other than any that its description names, and it carries one such molecule in each cell.", "These are calculated steps on ideal slabs, and no forecast of whether or where a film grows, even where the methods agree. A rule that we built on such steps called 22 of 50 published cases of selective deposition rightly (44%), where always saying “no selectivity” gets 25."], "doubts": ["A real native oxide is disordered, can have Cu(II) at its top, and has the metal beneath it. This slab has none of those, and no Cu that lacks a bond."], "binding": {"value": {"quantity": "adsorption energy, which is negative where it binds. With its sign turned it's the barrier to desorption, if none lies in the way of adsorption", "eV": {"r²SCAN+rVV10": -0.8, "HSE06-D3(BJ)": -0.86, "optB88-vdW": -0.83, "rev-vdW-DF2": -0.66}, "agreement": "The slab's 4 methods with dispersion agree on the sign, and span 0.20 eV, or 25% of r²SCAN+rVV10's value."}, "relaxed_poses_above_the_lowest_in_r²SCAN+rVV10_eV": "0.00, 0.00, 0.02, 0.04, 0.10 (it reacted), 0.17 (it reacted). These are the relaxations' own energies, before any search for a lower magnetic state.", "held_by": "1 hydrogen bond between its O and the face's H", "shortest_distances_Å": {"its O to the face's H": 2.29}, "states": {"the surface alone": {"bonded_neighbours_Å": {"Cu84": "O77 1.84, O100 1.85", "H113": "O97 0.97"}, "bader_charges_e": {"Cu84": 0.59, "H113": 0.57}, "gap_eV": {"r²SCAN+rVV10": 1.15, "HSE06-D3(BJ)": 2.39}, "band_edges_from_the_vacuum_eV": {"r²SCAN+rVV10": {"highest_filled": -4.16, "lowest_empty": -3.0}, "HSE06-D3(BJ)": {"highest_filled": -4.9, "lowest_empty": -2.51}}, "dipole_e_Å": 0.01}, "the free molecule": {"bonded_neighbours_Å": {"Co121": "C132 1.71, C134 1.71, C123 2.05, C126 2.06, C125 2.09, C122 2.09, C124 2.09", "H130": "C125 1.08"}, "bader_charges_e": {"Co121": 0.68, "H130": 0.06}, "homo_lumo_gap_eV": {"r²SCAN+rVV10": 3.02, "HSE06-D3(BJ)": 4.43}}, "the bound molecule": {"bonded_neighbours_Å": {"Cu84": "O77 1.84, O100 1.86, Cu92 2.81, Cu60 2.83", "H113": "O97 0.98", "Co121": "C134 1.72, C132 1.72, C124 2.06, C126 2.06, C123 2.09, C122 2.09, C125 2.09", "H130": "C125 1.08"}, "bader_charges_e": {"Cu84": 0.59, "H113": 0.56, "Co121": 0.66, "H130": 0.08, "sum over the atoms from the gas": 0.02}, "gap_eV": {"r²SCAN+rVV10": 1.15, "HSE06-D3(BJ)": 2.4}, "dipole_e_Å": 0.31}}, "vibrations": {"method": "r²SCAN+rVV10, harmonic, with imaginary wavenumbers written as negative", "moving_atoms": "C7H5CoO2", "zero_point_energy_less_the_reactants_eV": 0.02, "wavenumbers_per_cm": [3245, 3232, 3224, 3220, 3181, 2062, 2007, 1463, 1424, 1379, 1366, 1273, 1133, 1070, 1064, 1032, 1000, 951, 939, 893, 851, 849, 831, 819, 651, 615, 608, 599, 575, 543, 492, 416, 377, 363, 353, 126, 122, 103, 71, 62, 53, 48, 29, 26, 17]}, "positions_Å": "Cu60 7.49 2.99 11.87; O77 5.94 5.98 12.95; Cu84 6.03 4.37 13.85; Cu92 6.05 1.56 13.88; O97 2.73 5.98 14.82; O100 6.12 2.98 15.07; H113 3.35 5.98 15.58; Co121 3.86 6.01 17.85; C122 5.28 6.73 19.21; C123 5.27 5.32 19.23; C124 5.56 4.86 17.90; C125 5.80 5.98 17.07; C126 5.59 7.14 17.86; H127 5.07 7.38 20.04; H128 5.04 4.70 20.08; H129 5.59 3.83 17.58; H130 6.08 5.96 16.03; H131 5.63 8.16 17.50; C132 2.71 4.76 17.60; O133 1.94 3.93 17.41; C134 2.73 7.27 17.57; O135 1.97 8.11 17.36"}, "reactions": [{"sort": "scission of one of its C–H bonds", "equation": "CoCp(CO)₂ → C₇H₄CoO₂* + H*, by C–H scission", "reacting_bonds": {"where_the_path's_search_began": "at a C bonded to two C, one Co and one H, with the molecule's H brought to an OH bonded to two Cu, and its C to a Cu atom bonded to two O, across the bond between those", "bonds_to_form": ["H127–O102", "C122–Cu86"], "bonds_to_break": ["C122–H127"], "bonds_free_to_break_or_stay": ["O102–Cu86"]}, "outcome": "One saddle was found on the path. The product has a lower form, which a learned potential found and DFT relaxed, and the way to it wasn't calculated. The reaction energy is that form's.", "values": [{"quantity": "barrier, from the bound molecule to the highest saddle", "eV": {"r²SCAN+rVV10": 1.33, "HSE06-D3(BJ)": 1.39, "optB88-vdW": 1.38, "rev-vdW-DF2": 1.34}, "agreement": "The slab's 4 methods with dispersion span 0.06 eV, or 5% of r²SCAN+rVV10's value."}, {"quantity": "energy of the highest saddle, from the reactants apart", "eV": {"r²SCAN+rVV10": 0.53, "HSE06-D3(BJ)": 0.53, "optB88-vdW": 0.55, "rev-vdW-DF2": 0.69}, "agreement": "The slab's 4 methods with dispersion agree on the sign, and span 0.16 eV, or 30% of r²SCAN+rVV10's value."}, {"quantity": "reaction energy with all the products on the surface, from the reactants apart", "eV": {"r²SCAN+rVV10": -0.99, "HSE06-D3(BJ)": -0.96, "optB88-vdW": -0.84, "rev-vdW-DF2": -0.71}, "agreement": "The slab's 4 methods with dispersion agree on the sign, and span 0.28 eV, or 28% of r²SCAN+rVV10's value."}], "states": [{"state": "the path's start", "is": "a minimum", "energy_eV": -0.3, "lengths_Å": {"H127–O102": 2.7, "C122–Cu86": 3.1, "C122–H127": 1.08, "O102–Cu86": 2.01}, "bonded_neighbours_Å": {"Cu86": "C132 1.96, O75 1.98, O102 2.01", "O102": "H118 0.97, Cu94 1.84, Cu86 2.01", "C122": "H127 1.08, C126 1.41, C123 1.43, Co121 2.10", "H127": "C122 1.08"}, "bader_charges_e": {"Cu86": 0.69, "O102": -1.19, "C122": -0.11, "H127": 0.08, "sum over the atoms from the gas": -0.04}, "gap_eV": {"r²SCAN+rVV10": 0.76, "HSE06-D3(BJ)": 2.06}, "dipole_e_Å": 0.37, "other_bonds_since_the_reactants": "Cu86–C132 formed"}, {"state": "the saddle", "is": "a saddle", "energy_eV": 0.53, "lengths_Å": {"H127–O102": 1.36, "C122–Cu86": 1.95, "C122–H127": 1.26, "O102–Cu86": 3.3}, "angles_deg": {"C122–H127–O102": 158, "Cu86–O102–H127": 26, "H127–C122–Cu86": 81, "O102–Cu86–C122": 51}, "imaginary_wavenumber_per_cm": 451, "bonded_neighbours_Å": {"Cu86": "O75 1.87, C122 1.95, Cu96 2.64", "O102": "H118 0.97, Cu94 1.81", "C122": "H127 1.26, C126 1.44, C123 1.45, Cu86 1.95, Co121 2.13", "H127": "C122 1.26"}, "bader_charges_e": {"Cu86": 0.52, "O102": -1.17, "C122": -0.36, "H127": 0.41, "sum over the atoms from the gas": 0.12}, "gap_eV": {"r²SCAN+rVV10": 1.16, "HSE06-D3(BJ)": 2.4}, "dipole_e_Å": 0.35}, {"state": "the path's end", "is": "a minimum", "energy_eV": 0.05, "lengths_Å": {"H127–O102": 0.97, "C122–Cu86": 1.85, "C122–H127": 2.66, "O102–Cu86": 4.67}, "bonded_neighbours_Å": {"Cu86": "C122 1.85, O75 1.86", "O102": "H127 0.97, H118 1.00, Cu94 1.89", "C122": "C126 1.42, C123 1.46, Cu86 1.85, Co121 2.15", "H127": "O102 0.97"}, "bader_charges_e": {"Cu86": 0.46, "O102": -1.21, "C122": -0.29, "H127": 0.61, "sum over the atoms from the gas": 0.09}, "gap_eV": {"r²SCAN+rVV10": 1.14, "HSE06-D3(BJ)": 2.36}, "dipole_e_Å": 0.02, "other_bonds_since_the_reactants": "Cu88–Cu94 formed"}, {"state": "the settled product", "bonded_neighbours_Å": {"Cu86": "O75 1.88, C122 1.92, Cu94 2.42", "O102": "H127 0.96, H118 0.98", "C122": "C126 1.44, C123 1.46, Cu86 1.92, Cu94 1.96, Co121 2.17", "H127": "O102 0.96"}, "bader_charges_e": {"Cu86": 0.48, "O102": -1.21, "C122": -0.34, "H127": 0.57}, "gap_eV": {"r²SCAN+rVV10": 1.17, "HSE06-D3(BJ)": 2.4}, "dipole_e_Å": 0.16}], "vibrations_at_its_top": {"method": "r²SCAN+rVV10, harmonic, with imaginary wavenumbers written as negative", "moving_atoms": "C7H6CoCu2O3", "zero_point_energy_less_the_reactants_eV": -0.13, "wavenumbers_per_cm": [3751, 3235, 3221, 3210, 3198, 2073, 2024, 1458, 1432, 1390, 1369, 1310, 1267, 1143, 1111, 1071, 1044, 1029, 941, 927, 900, 891, 849, 843, 834, 724, 645, 627, 598, 578, 567, 527, 486, 440, 420, 406, 374, 367, 324, 257, 208, 172, 166, 133, 126, 121, 114, 100, 85, 82, 68, 64, 53, 40, 39, 28, -467]}, "positions_Å": {"the saddle": "O75 0.02 11.90 13.11; Cu86 0.10 11.17 14.83; Cu94 0.19 7.21 14.00; Cu96 0.04 13.61 13.82; O102 0.35 7.98 15.63; H118 1.14 7.63 16.05; Co121 -0.05 12.37 17.26; C122 0.10 10.35 16.60; C123 1.19 10.75 17.47; C124 0.69 11.11 18.76; C125 -0.72 11.01 18.71; C126 -1.08 10.58 17.40; H127 0.23 9.31 15.90; H128 2.23 10.77 17.18; H129 1.27 11.44 19.60; H130 -1.41 11.25 19.51; H131 -2.09 10.41 17.06; C132 1.19 13.54 17.04; O133 2.03 14.32 16.95; C134 -1.32 13.55 17.13; O135 -2.15 14.34 17.11", "the settled product": "O75 0.02 11.79 12.97; Cu86 -0.15 10.27 14.05; Cu94 -0.01 7.86 13.85; O102 0.18 5.75 16.29; H118 1.07 5.86 15.89; Co121 -0.26 10.59 16.90; C122 -0.02 8.97 15.47; C123 1.14 9.17 16.32; C124 0.81 8.97 17.69; C125 -0.58 8.73 17.75; C126 -1.09 8.76 16.41; H127 0.12 6.46 16.94; H128 2.13 9.43 15.96; H129 1.49 9.04 18.53; H130 -1.16 8.57 18.64; H131 -2.13 8.61 16.14; C132 0.65 12.06 16.82; O133 1.18 13.07 16.87; C134 -1.58 11.41 17.62; O135 -2.44 11.93 18.18"}}, {"sort": "loss of its CO to the gas", "equation": "CoCp(CO)₂ → Co(C₅H₅)(CO)* + CO", "reacting_bonds": {"where_the_path's_search_began": "at an OH bonded to two Cu", "bonds_to_form": ["Co121–O97"], "bonds_to_break": ["Co121–C132"]}, "outcome": "Two saddles were found on the path.", "doubts": ["Some of these results are doubtful; see the notes after them."], "values": [{"quantity": "barrier, from the bound molecule to the highest saddle", "eV": {"r²SCAN+rVV10": 1.01, "HSE06-D3(BJ)": 1.4, "optB88-vdW": 1.19, "rev-vdW-DF2": 1.25}, "agreement": "The slab's 4 methods with dispersion span 0.39 eV, or 39% of r²SCAN+rVV10's value."}, {"quantity": "energy of the highest saddle, from the reactants apart", "eV": {"r²SCAN+rVV10": 0.21, "HSE06-D3(BJ)": 0.55, "optB88-vdW": 0.36, "rev-vdW-DF2": 0.6}, "agreement": "The slab's 4 methods with dispersion agree on the sign, and span 0.39 eV, or 186% of r²SCAN+rVV10's value."}, {"quantity": "reaction energy with all the products on the surface, from the reactants apart", "eV": {"r²SCAN+rVV10": 0.18, "HSE06-D3(BJ)": 0.4, "optB88-vdW": 0.37, "rev-vdW-DF2": 0.61}, "agreement": "The slab's 4 methods with dispersion agree on the sign, and span 0.43 eV, or 239% of r²SCAN+rVV10's value."}, {"quantity": "reaction energy with the by-product in the gas, from the reactants apart", "eV": {"r²SCAN+rVV10": 0.92, "HSE06-D3(BJ)": 0.68, "optB88-vdW": 0.94, "rev-vdW-DF2": 1.15}, "agreement": "The slab's 4 methods with dispersion agree on the sign, and span 0.47 eV, or 51% of r²SCAN+rVV10's value."}, {"quantity": "desorption energy of the by-product, which includes the surface's relaxation afterwards, with no barrier searched for", "eV": {"r²SCAN+rVV10": 0.74, "HSE06-D3(BJ)": 0.28, "optB88-vdW": 0.57, "rev-vdW-DF2": 0.54}, "agreement": "The slab's 4 methods with dispersion agree on the sign, and span 0.46 eV, or 62% of r²SCAN+rVV10's value."}], "notes": ["Where two minima follow each other on the path, the saddle between them wasn't located. They can differ in conformation or in bonding."], "states": [{"state": "saddle 2", "is": "a saddle", "energy_eV": 0.21, "lengths_Å": {"Co121–O97": 1.97, "Co121–C132": 2.71}, "angles_deg": {"C132–Co121–O97": 76}, "imaginary_wavenumber_per_cm": 32, "bonded_neighbours_Å": {"O97": "H113 0.97, Cu89 1.86, Cu81 2.22, Co121 1.97", "Co121": "C134 1.70, C124 2.03, C125 2.04, C122 2.11, C123 2.11, C126 2.14, O97 1.97", "C132": "O133 1.15, Cu81 1.80"}, "bader_charges_e": {"O97": -1.16, "Co121": 0.75, "C132": 0.96}, "gap_eV": {"r²SCAN+rVV10": 1.06, "HSE06-D3(BJ)": 2.24}, "dipole_e_Å": 0.01, "other_bonds_since_the_reactants": "Cu81–C132 formed, and Cu81–O97 parted"}, {"state": "the path's end", "is": "a minimum", "energy_eV": 0.18, "lengths_Å": {"Co121–O97": 1.99, "Co121–C132": 3.36}, "bonded_neighbours_Å": {"O97": "H113 0.97, Cu89 1.88, Cu81 2.09, Co121 1.99", "Co121": "C134 1.70, C124 2.02, C125 2.05, C122 2.11, C123 2.11, C126 2.14, O97 1.99", "C132": "O133 1.14, Cu81 1.77"}, "bader_charges_e": {"O97": -1.17, "Co121": 0.71, "C132": 1.02}, "gap_eV": {"r²SCAN+rVV10": 0.87, "HSE06-D3(BJ)": 2.1}, "dipole_e_Å": 0.02, "other_bonds_since_the_reactants": "Cu81–C132 formed"}, {"state": "the surface after the step", "is": "a minimum", "lengths_Å": {"Co121–O97": 2.01}, "bonded_neighbours_Å": {"O97": "H113 0.97, Cu81 1.89, Cu89 1.90, Co121 2.01", "Co121": "C134 1.70, C124 2.01, C125 2.08, C123 2.11, C122 2.11, C126 2.13, O97 2.01"}, "bader_charges_e": {"O97": -1.17, "Co121": 0.7}, "gap_eV": {"r²SCAN+rVV10": 0.9, "HSE06-D3(BJ)": 2.1}, "band_edges_from_the_vacuum_eV": {"r²SCAN+rVV10": {"highest_filled": -3.96, "lowest_empty": -3.06}, "HSE06-D3(BJ)": {"highest_filled": -4.75, "lowest_empty": -2.65}}, "dipole_e_Å": -0.01}], "notes_on_the_results": {"doubts": ["The single point of saddle 1 has a force of 0.32 eV/Å, where the run that made its structure had 0.03. That run had no spin, and the single point has moments.", "The single point of the path's end has a force of 0.10 eV/Å, where the run that made its structure had 0.02.", "The single point of the surface after the step has a force of 0.22 eV/Å, where the run that made its structure had 0.03."]}}, {"sort": "exchange of its C₅H₅ with the face's O–H", "equation": "O–H* + CoCp(CO)₂ → O–Co(CO)₂* + CpH", "reacting_bonds": {"where_the_path's_search_began": "at an OH bonded to two Cu, with that group's own hydrogen", "bonds_to_form": ["H118–C122", "Co121–O102"], "bonds_to_break": ["O102–H118"], "bonds_free_to_break_or_stay": ["Co121–C122", "Co121–C123", "Co121–C124", "Co121–C125", "Co121–C126"]}, "outcome": "One saddle was found on the path. The product has a lower form, which a learned potential found and DFT relaxed, and the way to it wasn't calculated.", "doubts": ["Some of these results are doubtful; see the notes after them."], "values": [{"quantity": "barrier, from the bound molecule to the highest saddle", "eV": {"r²SCAN+rVV10": 1.53, "HSE06-D3(BJ)": 1.85, "optB88-vdW": 1.51, "rev-vdW-DF2": 1.58}, "agreement": "The slab's 4 methods with dispersion span 0.34 eV, or 22% of r²SCAN+rVV10's value."}, {"quantity": "energy of the highest saddle, from the reactants apart", "eV": {"r²SCAN+rVV10": 0.74, "HSE06-D3(BJ)": 1.0, "optB88-vdW": 0.68, "rev-vdW-DF2": 0.92}, "agreement": "The slab's 4 methods with dispersion agree on the sign, and span 0.32 eV, or 43% of r²SCAN+rVV10's value."}, {"quantity": "reaction energy with all the products on the surface, from the reactants apart", "eV": {"r²SCAN+rVV10": 0.22, "HSE06-D3(BJ)": 0.71, "optB88-vdW": 0.15, "rev-vdW-DF2": 0.45}, "agreement": "The slab's 4 methods with dispersion agree on the sign, and span 0.56 eV, or 255% of r²SCAN+rVV10's value."}, {"quantity": "reaction energy with the by-product in the gas, from the reactants apart", "eV": {"r²SCAN+rVV10": 1.09, "HSE06-D3(BJ)": 1.27, "optB88-vdW": 0.89, "rev-vdW-DF2": 1.09}, "agreement": "The slab's 4 methods with dispersion agree on the sign, and span 0.38 eV, or 35% of r²SCAN+rVV10's value."}, {"quantity": "the same, with the product in its settled form", "eV": {"r²SCAN+rVV10": 0.69, "HSE06-D3(BJ)": 1.08, "optB88-vdW": 0.6, "rev-vdW-DF2": 0.76}, "agreement": "The slab's 4 methods with dispersion agree on the sign, and span 0.48 eV, or 70% of r²SCAN+rVV10's value."}, {"quantity": "desorption energy of the by-product, which includes the surface's relaxation afterwards, with no barrier searched for", "eV": {"r²SCAN+rVV10": 0.86, "HSE06-D3(BJ)": 0.56, "optB88-vdW": 0.74, "rev-vdW-DF2": 0.63}, "agreement": "The slab's 4 methods with dispersion agree on the sign, and span 0.30 eV, or 35% of r²SCAN+rVV10's value."}], "notes": ["HSE06-D3(BJ)'s values are less sure, since the program warned of the saddle and the path's end (dispersion reference change)."], "states": [{"state": "the saddle", "is": "a saddle", "energy_eV": 0.74, "lengths_Å": {"H118–C122": 1.35, "Co121–O102": 1.9, "O102–H118": 1.26, "Co121–C122": 2.95, "Co121–C123": 2.19, "Co121–C124": 2.2, "Co121–C125": 2.96, "Co121–C126": 3.36}, "angles_deg": {"O102–H118–C122": 153, "Co121–C122–H118": 52, "H118–O102–Co121": 95, "C122–Co121–O102": 59, "C123–Co121–O102": 85, "C124–Co121–O102": 106, "C125–Co121–O102": 85, "C126–Co121–O102": 64}, "imaginary_wavenumber_per_cm": 1175, "bonded_neighbours_Å": {"O102": "Cu94 1.83, Cu86 1.85, Co121 1.90", "H118": "C122 1.35", "Co121": "C132 1.70, C134 1.74, C123 2.19, C124 2.20, O102 1.90", "C122": "H127 1.09, H118 1.35, C126 1.44, C123 1.47", "C123": "H128 1.08, C124 1.43, C122 1.47, Co121 2.19", "C124": "H129 1.08, C125 1.42, C123 1.43, Co121 2.20", "C125": "H130 1.08, C126 1.38, C124 1.42", "C126": "H131 1.08, C125 1.38, C122 1.44"}, "bader_charges_e": {"O102": -1.11, "H118": 0.4, "Co121": 0.77, "C122": -0.18, "C123": -0.15, "C124": -0.1, "C125": -0.05, "C126": -0.03}, "gap_eV": {"r²SCAN+rVV10": 0.71, "HSE06-D3(BJ)": 1.91}, "dipole_e_Å": -0.13}, {"state": "the path's end", "is": "a minimum", "energy_eV": 0.22, "lengths_Å": {"H118–C122": 1.1, "Co121–O102": 1.84, "O102–H118": 2.39, "Co121–C122": 3.06, "Co121–C123": 2.12, "Co121–C124": 2.1, "Co121–C125": 2.93, "Co121–C126": 3.38}, "bonded_neighbours_Å": {"O102": "Cu94 1.79, Cu86 1.80, Co121 1.84", "H118": "C122 1.10", "Co121": "C132 1.72, C134 1.77, C124 2.10, C123 2.12, O102 1.84", "C122": "H127 1.10, H118 1.10, C126 1.50, C123 1.51", "C123": "H128 1.08, C124 1.41, C122 1.51, Co121 2.12", "C124": "H129 1.08, C123 1.41, C125 1.46, Co121 2.10", "C125": "H130 1.08, C126 1.35, C124 1.46", "C126": "H131 1.08, C125 1.35, C122 1.50"}, "bader_charges_e": {"O102": -1.07, "H118": 0.03, "Co121": 0.81, "C122": 0.04, "C123": -0.11, "C124": -0.1, "C125": -0.04, "C126": -0.03}, "gap_eV": {"r²SCAN+rVV10": 0.6, "HSE06-D3(BJ)": 1.66}, "dipole_e_Å": -0.01}, {"state": "the surface after the step", "is": "a minimum", "lengths_Å": {"Co121–O102": 1.74}, "bonded_neighbours_Å": {"O102": "Co121 1.74, Cu94 1.79, Cu86 1.83", "Co121": "C134 1.70, C132 1.72, O102 1.74"}, "bader_charges_e": {"O102": -1.06, "Co121": 0.73}, "gap_eV": {"r²SCAN+rVV10": 0.47, "HSE06-D3(BJ)": 1.76}, "band_edges_from_the_vacuum_eV": {"r²SCAN+rVV10": {"highest_filled": -4.49, "lowest_empty": -4.03}, "HSE06-D3(BJ)": {"highest_filled": -4.99, "lowest_empty": -3.23}}, "dipole_e_Å": -0.26}, {"state": "the settled product", "bonded_neighbours_Å": {"O102": "Co121 1.79, Cu94 1.80, Cu86 1.80", "Co121": "C132 1.70, C134 1.71, O102 1.79, Cu85 2.71, Cu95 2.72"}, "bader_charges_e": {"O102": -1.05, "Co121": 0.66}, "gap_eV": {"r²SCAN+rVV10": 0.75, "HSE06-D3(BJ)": 1.84}, "dipole_e_Å": -0.36}], "notes_on_the_results": {"doubts": ["The program warned of the electronic state or energy of the saddle (unconfirmed nonmagnetic state).", "The single point of the surface after the step has a force of 0.13 eV/Å, where the run that made its structure had 0.01."]}}], "other_sorts_that_were_searched": [{"sort": "scission of its Co–C₅H₅ bond", "equation": "CoCp(CO)₂ → Co(CO)₂* + C₅H₅*", "outcome": "It was dropped, as its product or the relaxed surface under it was unsound in DFT."}], "rates": {"about": "Rates are by transition-state theory, from each named method's energies on r²SCAN+rVV10's structures, with a value for each temperature. The spread is the range of the methods' logarithms. rev-vdW-DF2 and optB88-vdW are close kin, so their agreement shows little. Gases are ideal, with their translation, rigid rotation, symmetry number and spin. Calculated vibrations are r²SCAN+rVV10's harmonic ones, of the whole molecule and of the surface's light atoms that it engages. A small imaginary one counts as real, and any under 50 cm⁻¹ is raised to that. Estimated vibrations come from a rule of ours, which turns a gas's rigid motions into soft vibrations and is fitted to calculated ones, so their prefactors are only typical ones. On 919 calculated states, most of them outside that fit, it misses the free energy's thermal part by 12% on average (about 13-fold in a rate at 280 °C), and by far more with bulky ligands, so it's shifted to match a like calculated state where there is one. Every site is taken to cover 0.2 nm², to match the calculated one, to ignore its neighbours and to trap each molecule that strikes it while it's empty. Desorption follows from that by detailed balance. “At once” marks a constant over kT/h, about 10¹³ s⁻¹, where this theory fails and no spread is given. A reaction's rate is how fast an unreacted site is converted for good, if that were its only reaction. A product can fall back until its by-product leaves, or until a further step uses it up, which is assumed to take a second. Only the time that a site spends unreacted is counted, so a rate can exceed that step's. The rate includes the wait for a molecule, so it can't exceed the collisions, and methods that all reach that limit may still differ on the barrier. Tunnelling, other conformers and a weakly bound molecule's free gliding are left out, so the spread isn't the whole error. These are single steps on an ideal face, and not rates of growth.", "celsius": [150, 250, 350, 450], "gas_pressure_Pa": 10, "log10_collisions_with_a_site_per_second": [4.3, 4.2, 4.2, 4.2], "the_whole_molecule": {"vibrations": "calculated", "entropy_of_adsorption_J_per_mol_K_at_250_C_and_1_bar": -175, "desorption": {"log10_prefactor_per_second_at_250_C": 17.2, "arrhenius_activation_energy_eV_at_250_C": {"r²SCAN+rVV10": 0.69, "rev-vdW-DF2": 0.55, "optB88-vdW": 0.72, "HSE06-D3(BJ)": 0.75}, "log10_rate_constant_per_second": {"r²SCAN+rVV10": [8.9, 10.5, 11.6, 12.3], "rev-vdW-DF2": [10.6, 11.9, 12.7, "at once"], "optB88-vdW": [8.5, 10.2, 11.3, 12.1], "HSE06-D3(BJ)": [8.2, 10.0, 11.1, 11.9], "spread": [2.4, 1.9, 1.6, null]}}, "log10_share_of_sites_taken_if_it_did_not_react": {"r²SCAN+rVV10": [-4.7, -6.3, -7.4, -8.1], "rev-vdW-DF2": [-6.3, -7.7, -8.5, -9.1], "optB88-vdW": [-4.3, -6.0, -7.1, -7.9], "HSE06-D3(BJ)": [-4.0, -5.7, -6.9, -7.7], "spread": [2.3, 2.0, 1.6, 1.4]}}, "reactions": [{"equation": "CoCp(CO)₂ → C₇H₄CoO₂* + H*, by C–H scission", "note": "By r²SCAN+rVV10 at 350 °C its product mostly falls back, so its rate rests on the assumed further step, and would be higher if that is quicker.", "vibrations": "calculated and estimated", "over_its_transition_state_from_the_bound_molecule": {"log10_prefactor_per_second_at_250_C": 12.4, "arrhenius_activation_energy_eV_at_250_C": {"r²SCAN+rVV10": 1.21, "rev-vdW-DF2": 1.22, "optB88-vdW": 1.25, "HSE06-D3(BJ)": 1.26}, "log10_rate_constant_per_second": {"r²SCAN+rVV10": [-1.9, 0.8, 2.7, 4.0], "rev-vdW-DF2": [-2.1, 0.7, 2.6, 4.0], "optB88-vdW": [-2.5, 0.4, 2.3, 3.7], "HSE06-D3(BJ)": [-2.6, 0.3, 2.2, 3.6], "spread": [0.7, 0.5, 0.5, 0.4]}}, "log10_reverse_rate_constant_per_second": {"r²SCAN+rVV10": [-4.9, -1.5, 0.8, 2.6], "rev-vdW-DF2": [-3.4, -0.3, 1.9, 3.4], "optB88-vdW": [-3.3, -0.1, 2.0, 3.5], "HSE06-D3(BJ)": [-4.6, -1.2, 1.1, 2.8], "spread": [1.6, 1.4, 1.2, 0.9]}, "log10_rate_of_first_reaching_its_product_per_site_per_second": {"r²SCAN+rVV10": [-4.7, -4.1], "rev-vdW-DF2": [-8.4, -7.0, -5.9, -5.2], "optB88-vdW": [-4.8, -4.2], "HSE06-D3(BJ)": [-4.7, -4.1]}, "log10_rate_per_site_per_second_if_it_were_the_only_reaction": {"rev-vdW-DF2": [-8.4, -7.1, -7.8, -8.6], "optB88-vdW": [-5.8, -6.8, -7.7], "HSE06-D3(BJ)": [-5.8, -6.9]}}, {"equation": "CoCp(CO)₂ → Co(C₅H₅)(CO)* + CO", "vibrations": "calculated", "over_its_transition_state_from_the_bound_molecule": {"log10_prefactor_per_second_at_250_C": 12.0, "arrhenius_activation_energy_eV_at_250_C": {"r²SCAN+rVV10": 0.98, "rev-vdW-DF2": 1.22, "optB88-vdW": 1.16, "HSE06-D3(BJ)": 1.37}, "log10_rate_constant_per_second": {"r²SCAN+rVV10": [0.3, 2.6, 4.1, 5.2], "rev-vdW-DF2": [-2.6, 0.2, 2.1, 3.5], "optB88-vdW": [-1.8, 0.8, 2.6, 3.9], "HSE06-D3(BJ)": [-4.4, -1.2, 0.9, 2.4], "spread": [4.7, 3.8, 3.2, 2.8]}}, "log10_reverse_rate_constant_per_second": {"r²SCAN+rVV10": [11.7, 11.7, 11.8, 11.8], "rev-vdW-DF2": [12.2, 12.1, 12.1, 12.1], "optB88-vdW": [12.1, 12.1, 12.1, 12.1], "HSE06-D3(BJ)": [10.2, 10.5, 10.8, 10.9], "spread": [2.0, 1.6, 1.3, 1.2]}, "desorption_of_its_by_product": {"log10_prefactor_per_second_at_250_C": 15.4, "arrhenius_activation_energy_eV_at_250_C": {"r²SCAN+rVV10": 0.65, "rev-vdW-DF2": 0.45, "optB88-vdW": 0.48}, "log10_rate_constant_per_second": {"r²SCAN+rVV10": [7.7, 9.2, 10.2, 10.9], "rev-vdW-DF2": [10.0, 11.1, 11.8, 12.3], "optB88-vdW": [9.7, 10.8, 11.5, 12.1], "HSE06-D3(BJ)": ["at once", "at once", "at once", "at once"]}}, "log10_chance_that_a_colliding_molecule_reacts_before_it_leaves": {"r²SCAN+rVV10": [-12.6, -10.5, -9.1, -8.1], "rev-vdW-DF2": [-15.3, -12.8, -11.1, -10.1], "optB88-vdW": [-12.8, -10.7, -9.4, -8.5], "HSE06-D3(BJ)": [-12.6, -11.2, -10.2, -9.5], "spread": [2.7, 2.3, 2.0, 2.0]}, "log10_rate_per_site_per_second_if_it_were_the_only_reaction": {"r²SCAN+rVV10": [-8.3, -6.3, -4.9, -4.0], "rev-vdW-DF2": [-11.0, -8.5, -6.9, -5.9], "optB88-vdW": [-8.5, -6.5, -5.2, -4.3], "HSE06-D3(BJ)": [-8.3, -7.0, -6.0, -5.3], "spread": [2.7, 2.2, 2.0, 1.9]}}, {"equation": "O–H* + CoCp(CO)₂ → O–Co(CO)₂* + CpH", "vibrations": "calculated and estimated", "over_its_transition_state_from_the_bound_molecule": {"log10_prefactor_per_second_at_250_C": 12.0, "log10_rate_constant_per_second": {"r²SCAN+rVV10": [-5.3, -2.0, 0.3, 1.9], "rev-vdW-DF2": [-5.8, -2.4, -0.1, 1.6], "optB88-vdW": [-5.0, -1.7, 0.5, 2.1], "HSE06-D3(BJ)": [-9.1, -5.1, -2.3, -0.4], "spread": [4.1, 3.4, 2.8, 2.5]}}, "log10_rate_per_site_per_second_if_it_were_the_only_reaction": {"r²SCAN+rVV10": [-10.2, -8.3, -7.1, -6.3], "rev-vdW-DF2": [-12.2, -10.1, -8.6, -7.6], "optB88-vdW": [-9.2, -7.7, -5.8], "HSE06-D3(BJ)": [-13.1, -10.8, -9.3, -8.1]}}]}, "notes_on_the_results": {"doubts": ["No result was reached for scission of its Co–C₅H₅ bond, which might be fast."]}, "run_times": ["placing of the adsorbate's starts, by geometry alone: 6 s on 4 vCPUs (Intel Xeon).", "relaxations with a learned potential, and not DFT, 2 runs (135 atoms): 2 to 38 s each on one shared H100.", "anneals by molecular dynamics, and relaxations with a learned potential, and not DFT, 4 runs (124 to 135 atoms): 37 to 64 s each on one shared H100.", "search for poses with the learned potential PET-MAD-S 1.6.0 and D3 (135 atoms): 1,230 s on 16 vCPUs (AMD EPYC).", "r²SCAN+rVV10 relaxation in our DFT code, with the learned potential PET-MAD choosing the steps, 19 runs (120 to 135 atoms): 49 to 814 s each on 16 vCPUs (AMD EPYC, Intel Xeon).", "r²SCAN+rVV10 single point in our DFT code, with a search for lower electronic states, 31 runs (120 to 135 atoms): 101 to 1,958 s each on 16 vCPUs (AMD EPYC, Intel Xeon).", "r²SCAN+rVV10 relaxation of a molecule in our DFT code, with the learned potential PET-MAD choosing the steps, 3 runs (2 to 15 atoms): 13 to 67 s each on 8 vCPUs (AMD EPYC).", "r²SCAN+rVV10 single point of a molecule in our DFT code, with a search for lower electronic states, 3 runs (2 to 15 atoms): 20 to 51 s each on 8 vCPUs (AMD EPYC).", "search for the step's paths with the learned potential PET-MAD and D3(BJ), 4 runs (135 atoms): 2,763 to 9,520 s each on 32 vCPUs (AMD EPYC).", "first guesses at the step's saddles with the learned potential PET-MAD and D3(BJ), 4 runs (135 atoms): 332 to 411 s each on 16 vCPUs (AMD EPYC, Intel Xeon).", "searches for saddles and their ends with a learned potential, and not DFT, 12 runs (135 atoms): 15 to 406 s each on one shared H100.", "turning groups about their bonds, with no energies, 4 runs: 2 s each on 4 vCPUs (AMD EPYC).", "checks of the proposed structures with the learned potential PET-MAD and D3(BJ), 4 runs (135 atoms): 177 to 334 s each on 8 vCPUs (AMD EPYC, Intel Xeon).", "r²SCAN+rVV10 search for saddles and their ends in our DFT code, with the learned potential PET-MAD choosing the steps, 5 runs (135 atoms): 1,221 to 18,644 s each on 32 vCPUs (AMD EPYC, Intel Xeon).", "rev-vdW-DF2 single point in our DFT code, with a search for lower electronic states, 6 runs (120 to 135 atoms): 61 to 298 s each on 16 vCPUs (AMD EPYC, Intel Xeon).", "optB88-vdW single point in our DFT code, with a search for lower electronic states, 6 runs (120 to 135 atoms): 51 to 249 s each on 16 vCPUs (AMD EPYC, Intel Xeon).", "HSE06-D3(BJ) single point in our DFT code, with a search for lower electronic states, 5 runs (124 to 135 atoms): 1,289 to 4,857 s each on 16 vCPUs (AMD EPYC, Intel Xeon).", "rev-vdW-DF2 single point of a molecule in our DFT code, with a search for lower electronic states, 3 runs (2 to 15 atoms): 17 to 27 s each on 8 vCPUs (AMD EPYC).", "optB88-vdW single point of a molecule in our DFT code, with a search for lower electronic states, 3 runs (2 to 15 atoms): 17 to 31 s each on 8 vCPUs (AMD EPYC, Intel Xeon).", "HSE06-D3(BJ) single point of a molecule in our DFT code, with a search for lower electronic states (15 atoms): 11 s on one H100.", "HSE06-D3(BJ) single point of a molecule in our DFT code, with a search for lower electronic states, 2 runs (2 to 11 atoms): 15 to 41 s each on 8 vCPUs (AMD EPYC, Intel Xeon).", "HSE06-D3(BJ) single point in our DFT code, with a search for lower electronic states (120 atoms): 22 s on one H200.", "rev-vdW-DF2 single points on 4 structures in our DFT code, with a search for lower electronic states (135 atoms): 1,277 s on 16 vCPUs (Intel Xeon).", "optB88-vdW single points on 4 structures in our DFT code, with a search for lower electronic states (135 atoms): 860 s on 16 vCPUs (AMD EPYC).", "HSE06-D3(BJ) single points on 4 structures in our DFT code, with a search for lower electronic states (135 atoms): 9,087 s on 16 vCPUs (AMD EPYC).", "rev-vdW-DF2 single points on 5 structures in our DFT code, with a search for lower electronic states (135 atoms): 738 s on 16 vCPUs (AMD EPYC).", "optB88-vdW single points on 5 structures in our DFT code, with a search for lower electronic states (135 atoms): 788 s on 16 vCPUs (AMD EPYC).", "HSE06-D3(BJ) single points on 5 structures in our DFT code, with a search for lower electronic states (135 atoms): 9,238 s on 16 vCPUs (AMD EPYC).", "search for the lowest product with the learned potential PET-MAD and D3(BJ) (135 atoms): 567 s on 16 vCPUs (AMD EPYC).", "r²SCAN+rVV10 search near a path's top in our DFT code, with the learned potential PET-MAD choosing the steps, 2 runs (135 atoms): 213 to 515 s each on 16 vCPUs (AMD EPYC).", "rev-vdW-DF2 single points on 3 structures in our DFT code, with a search for lower electronic states (135 atoms): 225 s on 16 vCPUs (AMD EPYC).", "optB88-vdW single points on 3 structures in our DFT code, with a search for lower electronic states (135 atoms): 230 s on 16 vCPUs (AMD EPYC).", "HSE06-D3(BJ) single points on 3 structures in our DFT code, with a search for lower electronic states (135 atoms): 2,543 s on 16 vCPUs (AMD EPYC).", "r²SCAN+rVV10 force constants by finite differences in our DFT code, 15 runs (120 to 135 atoms): 306 to 1,680 s each on 16 vCPUs (AMD EPYC, Intel Xeon).", "r²SCAN+rVV10 force constants by finite differences in our DFT code, 2 runs (2 to 15 atoms): 37 to 485 s each on 8 vCPUs (AMD EPYC)."]}